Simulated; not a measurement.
{"formula": "NiRh3Pt4", "space_group": "I4/mmm", "property": "orbital make-up of the electronic states", "method": {"name": "r²SCAN, with Löwdin's projections of the states", "program": "our DFT code", "known_error": "In our tests on 61 crystals, our DFT code and VASP agreed within 0.05 eV on a centre and 1 point on a share nine times in ten, but another choice of orbitals often changes a share by 10 to 60% of itself, and typically moves a centre by 0.1 eV, or by 0.3 for an early metal's d and 0.7 for a metal's p."}, "notes": ["Our DFT code projects the states on free atoms' orbitals, made orthogonal by Löwdin's method, and our own script averages over energy, so counts and shares are approximate.", "A shell's centre is the mean energy of the middle 80% of its filled states, over all its element's atoms, and its marks are the means around their 10% and 90% points. Its count includes its share of the bonds, so a formally empty shell has one too.", "Energies are from the Fermi level, and states are counted down to −12 eV. A shell may have gaps between its marks, so its centre is a mean and needn't be a level. Weight in a distant band can pull a mark far out, and the centre too.", "Densities of states are of both spins, and are converged to about 5%, except beside narrow peaks and in dips. Those at the Fermi level are averaged over about 0.1 eV, so beside a steep edge they take in its tail.", "The rest of the states lies in shells that aren't named, such as most elements' outer s, or in no orbital, as between the atoms. Most metals' empty p shells aren't projected on, so their neighbours' counts and shares take in part of that weight.", "These states are calculated without spin–orbit coupling, which would split Pt 5d.", "The remaining notes are on the crystal's structure and ground state.", "The magnetic orders were compared without spin–orbit coupling, which is strong on Rh, and can change which is lowest.", "r²SCAN can give a metal moments that are too large, or that the real one lacks, and can choose the wrong order."], "values": {"filled_shells": {"Ni 3d": {"electrons_per_atom": 8.7, "centre_eV": -2.11, "lower_mark_eV": -4.3, "upper_mark_eV": -0.6}, "Rh 4d": {"electrons_per_atom": 8.2, "centre_eV": -2.79, "lower_mark_eV": -5.8, "upper_mark_eV": -0.5}, "Pt 5d": {"electrons_per_atom": 8.9, "centre_eV": -3.8, "lower_mark_eV": -6.1, "upper_mark_eV": -1.0}}, "states_at_the_fermi_level_per_eV_per_atom": 1.22, "mean_states_per_eV_per_atom_in_ranges_from_the_fermi_level": {"−1.5 to 0 eV": 1.36, "−0.3 to 0 eV": 1.21, "0 to 0.3 eV": 1.18, "0 to 1.5 eV": 0.76}, "shares_at_the_fermi_level_percent": {"Rh 4d": 42, "Pt 5d": 39, "Ni 3d": 14, "the rest": 5}, "states_at_the_fermi_level_per_eV_per_atom_of_its_element": {"Ni 3d": 1.37, "Rh 4d": 1.37, "Pt 5d": 0.94}}, "structure": {"cell": {"a": 3.842, "c": 15.461}, "sites": [["Ni", "2a", 0, 0, 0], ["Rh", "2b", 0, 0, 0.5], ["Rh", "4e", 0, 0, 0.2503], ["Pt", "8g", 0, 0.5, 0.1225]], "relaxed_in": "r²SCAN", "starting_structure": "a calculated one from the Alexandria database"}, "ground_state": {"method": "r²SCAN", "program": "our DFT code", "energy_above_hull_meV_per_atom": 18, "magnetic_order": "ferromagnetic"}, "notes_on_the_results": {"notes": ["Within 1.5 eV of the Fermi level the density of states, per eV and atom and averaged over about 0.1 eV, is highest (1.49) at the lower end of that range. Within 1.5 eV of the Fermi level it is lowest (0.25) at the upper end of that range."]}, "run_times": {"this_property": ["Our DFT code, r²SCAN single point with density of states (8 atoms, 10×10×10 k-mesh, 18×18×18 k-mesh for the density of states, spin-polarised): 64 s on 16 vCPUs (AMD EPYC)."]}}